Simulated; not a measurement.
{"formula": "MoSAt", "space_group": "F-43m", "property": "refractive index and optical absorption", "method": {"name": "r²SCAN with spin–orbit coupling, by independent particles, with the shift that would give HSE06's gap without the coupling, and without excitons, local fields or phonons", "program": "dft", "known_error": "In our tests it missed 15 measured gaps of compounds of Tl, Pb or Bi by 0.4 eV on average, mostly too low, and eight refractive indices were 4% too high."}, "notes": ["Each transition is smeared by 0.1 eV, which limits how well an onset is placed.", "The onsets share the error of HSE06's gap. We have no test on such crystals, and in our tests on other compounds of early transition metals HSE06 was usually wider than the measured gap, mostly an edge of absorption, by 0.4 to 1.0 eV.", "The remaining notes are on the crystal's structure and ground state.", "Nearly all the compounds of At from which the hull is built are copies of like elements' compounds, so a missing competing phase is likelier than usual.", "Spin–orbit coupling, left out unless a result names it, is strong in At. In our r²SCAN tests it raised four astatides' formation energies by 0.2 eV per At atom, lowered KAtF₄'s by as much, and narrowed the astatides' gaps by up to 0.9 eV.", "The ground state's two gaps alone don't show whether spin–orbit coupling has inverted the bands.", "With spin–orbit coupling a gap in r²SCAN+rVV10 is usually too narrow, unless the bands are inverted, so it needn't be nearer the real one than the gap without."], "caution": "Some of these results are doubtful; see the notes after them.", "values": {"refractive_index_at_long_wavelengths": 3.27, "electronic_permittivity": 10.7, "refractive_index_at_589_nm": 3.99, "abbe_number": null, "onset_of_direct_absorption_at_1_per_μm_eV": 1.75, "onset_above_band_gap_eV": 0.87, "onset_of_direct_absorption_at_10_per_μm_eV": 1.99, "direct_absorption_at_589_nm_per_μm": 16, "efficiency_of_an_ideal_solar_cell_0.5_μm_thick_by_direct_absorption_percent": 11.5}, "structure": {"cell": {"a": 10.597}, "sites": [["Mo", "16e", 0.0923, 0.0923, 0.0923], ["S", "16e", 0.8747, 0.8747, 0.8747], ["At", "16e", 0.3753, 0.3753, 0.3753]], "relaxed_in": "r²SCAN+rVV10", "starting_structure": "a guess, made by putting other elements into another crystal's structure, with its cell estimated from like compounds, by learned potentials and a fit to DFT's volumes"}, "ground_state": {"method": "r²SCAN+rVV10", "program": "dft", "energy_above_hull_meV_per_atom": 0, "magnetic_order": "none"}, "notes_on_the_results": {"notes": ["Every transition is moved up by 0.63 eV, which without the coupling would make the least direct gap 1.66 eV, as in HSE06. The coupling narrows r²SCAN's least direct gap by 0.05 eV, to 0.99 eV, which the shift makes 1.62 eV. It narrows r²SCAN's band gap by 0.34 eV, and the same change turns the 1.23 eV in HSE06 into 0.88 eV.", "Up to 9 eV, the mean ε₂, smoothed by 0.1 eV, has peaks of 14 at 3.4 eV, 12 at 4.5 eV and 7.9 at 6.8 eV.", "Light of 589 nm lies above the direct gap, so the index there is the real part of a complex one, which we haven't tested and which can change fast with the wavelength. The index doesn't rise from 656 nm to 486, where it is 4.07 and 4.04, so it has no Abbe number.", "Sunlight (AM1.5G) offers 52.1 mA/cm² above the band gap of 0.88 eV, of which a film 500 nm thick on a mirror, with no reflection at its front, absorbs 21.7 by direct transitions. With only the radiative loss of a perfect absorber with that gap, a film's efficiency would be 11.5%. With so indirect a gap a real film also absorbs with a phonon's help, as silicon does, and could be far more efficient.", "Without the coupling, by the same functional and shift, absorption would reach 1 per μm at 1.88 eV, which is 0.65 eV above its band gap of 1.23 eV; at 589 nm the absorption would be 4.2 per μm and the index 3.79; a film's efficiency would be 15.5%.", "HSE06's own gap with the coupling is 0.77 eV, where this spectrum takes 0.88.", "The remaining notes are on the crystal's structure and ground state.", "At its size, the gap in r²SCAN+rVV10 is typically 20 to 40% too narrow, by our tests, and can be under half the real one."]}, "run_times": {"this_property": ["r²SCAN single point, 2 runs (12 atoms): 9 s (3×3×3 k-mesh) and 18 s (5×5×5 k-mesh) on 4 vCPUs (Intel Xeon).", "r²SCAN single point with band energies, 3 runs (12 atoms, 5×5×5 k-mesh): from 25 s (bands at 6 k-points) to 53 s (bands at 33 k-points) on 4 vCPUs (Intel Xeon), summing to 1.8 min.", "HSE06 single point (12 atoms, 4×4×4 k-mesh): 72 s on 16 vCPUs (Intel Xeon).", "r²SCAN+SOC single point with band energies (12 atoms, 4×4×4 k-mesh, with a search for the band edges over many further k-points): 3.2 min on 16 vCPUs (Intel Xeon).", "r²SCAN+SOC ground state and band symmetries (12 atoms, 4×4×4 k-mesh): 68 s on 16 vCPUs (Intel Xeon).", "r²SCAN+SOC single point with independent-particle optics (12 atoms, 6×6×6 k-mesh, 24×24×24 k-mesh for the optics, 150 empty bands): 65 min on 32 vCPUs (Intel Xeon).", "r²SCAN single point with independent-particle optics (12 atoms, 6×6×6 k-mesh, 24×24×24 k-mesh for the optics, 75 empty bands): 4.0 min on 16 vCPUs (AMD EPYC).", "r²SCAN single point with independent-particle optics (12 atoms, 5×5×5 k-mesh, 75 empty bands, k·p interpolation between the k-points): 5.0 min on 4 vCPUs (Intel Xeon).", "Together these used 38 vCPU-hours."]}}